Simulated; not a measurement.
{"film": "amorphous In–Ga–Zn oxide (In:Ga:Zn = 1:3:2)", "defect": "an oxygen vacancy", "method": "Plane-wave PAW DFT in VASP 6.6.1, with the potentials In_d, Ga_d_GW, Zn, O and H, at 450 eV, in a periodic amorphous cell of about 72 metal atoms, made self-consistent at the one k-point (¼, ¼, ¼). Each run begins with a rough one in PBEsol, which in a charged cell gives a BRMIX warning, as it starts from neutral atoms. Every run is a single point at a structure that r²SCAN relaxed in our DFT code, in a cell that a learned potential had quenched. A defect's structure is a minimum from a search about one site. It needn't be the lowest there, nor its charge the stable one. The cell has one defect for about 100 O, and a uniform background cancels any charge. Its O are matched to the perfect film's by the least movement, which also names any vacant site, and a distance from the defect is from the nearest of that site and its H. r²SCAN and LAK are meta-GGAs, and HSE06 is a screened hybrid. A hyperfine coupling, as ESR or ENDOR sees it, is between the cell's one unpaired electron and a nucleus, with the atoms at rest, scalar relativity and no spin–orbit coupling. It has an isotropic (Fermi contact) part and a dipolar one, and its principal values include both. The core's polarisation is included for O, and left out for the metals. The nuclear g-factors are 5.586 for ¹H, −0.758 for ¹⁷O, 1.231 for ¹¹⁵In, 1.344 for ⁶⁹Ga and 0.350 for ⁶⁷Zn, from PySCF's table. An atom's spin is that within its own sphere, so the atoms' spins add up to less than one, and H's small sphere holds only about 37% of a neutral H atom's. The spread is the share of the atoms over which the spin lies, by the participation ratio of their spins' sizes. The pattern's standard deviation is that in field of all the ESR lines together, resolved splittings included, from the couplings of all the cell's In, Ga and H, taken as those isotopes, over all directions, at a g of 2 and in a much greater field. It isn't one line's width, and where one nucleus gives most of it, ESR may see separate lines. In, Ga and Zn count as bonded to O within 2.65, 2.35 and 2.5 Å, and to H within 2.45, 2.2 and 2.25, and H to O within 1.3.", "film's_making": "The film is modelled by 8 cubic, periodic and stoichiometric cells of 168 atoms, with no surface and no hydrogen of their own. A learned potential cooled each from a melt, at 10 K/ps from 1,900 to 700 K, at no pressure. r²SCAN relaxed the cells to zero pressure, though a cube keeps a shear stress of about 1 GPa, and aged them: it put a vacancy (neutral, and +2) or a proton at each O, or a hydride beside each metal atom, relaxed, undid that and relaxed again, and kept any form that was over 0.04 eV lower with no O–O or metal–metal bond. A wider search can still find lower ones. A sputtered or ALD film isn't made so, and its structure may differ.", "known_errors": "Such a form is almost never the stable one, and many sites have none. Of about 2,100, 99% lay over the mean of the two neighbouring charges in HSE06, and a neutral H atom by 1.7 to 3.2 eV. In eight small radicals in r²SCAN, each element's largest principal values were on average within 3% of those of PySCF with all electrons. In another, whose spin lies in a p orbital of O, r²SCAN's isotropic part there was 50% too large, and HSE06's 4%. At a Zn with spin in its d shell, the core's term that is left out can exceed the isotropic coupling. In six defects' cells in r²SCAN, four k-points moved the largest isotropic coupling by at most 3%, though in three the gap closed, so a larger cell, which wasn't tried, might not hold the electron so. LAK's and HSE06's values are at r²SCAN's structure, and would differ at their own. No second code has repeated a film.", "lab_check": "Against the largest principal values at ten nuclei, of interstitial Zn in ZnSe, H in CaF₂, muonium in MgO and the radicals ZnH, GaO and InO, HSE06's median miss was 5%, with eight within 30%, which passes our bars of 15% and three quarters. r²SCAN's was 5%, and LAK's 6%. But the only Ga and In among them, in GaO and InO, were 46 and 68% too small in HSE06, 30 and 44% in r²SCAN, and 10 and 12% in LAK. We found no measured coupling of a vacancy, or in a film.", "series": "Hyperfine couplings: oxygen vacancies in amorphous In–Ga–Zn oxide (In:Ga:Zn = 1:3:2)", "cell": {"name": "cell 2, site 167", "atoms_with_no_defect": "In12 Ga36 Zn24 O96", "side_Å": 12.81, "film's_density_g/cm³": 5.48}, "charge": "+1", "metals_about_the_vacant_site_in_the_perfect_film": "InGaZn", "atoms_within_4_Å_of_the_defect_or_described_below,_by_their_numbers_in_this_cell,_xyz_in_Å": "the vacant site: 0.00 0.00 0.00; In 4: 1.68 1.07 1.06; Zn 64: 1.48 -1.22 -1.34; Ga 40: -2.47 0.77 0.12; O 152: -1.37 2.14 0.77; O 132: 0.45 0.44 2.64; O 101: -2.37 0.63 -1.73; O 96: 1.87 -2.41 0.14; O 162: -2.90 -1.05 0.29; Zn 52: 0.02 -1.43 2.86; O 110: -0.35 2.76 -1.90; O 148: 0.49 -2.12 -2.73; Ga 18: -0.49 3.53 -0.23; O 111: 1.25 3.38 0.51; O 137: -1.39 -2.60 2.20; O 145: 3.23 1.77 -0.15; O 158: 3.47 -0.74 -1.36; O 128: 3.34 -0.58 1.87; O 86: -0.88 -3.73 -0.69; Ga 44: -2.08 2.34 -2.31; Ga 28: 3.54 -1.62 0.36; Ga 33: -2.92 -1.64 2.03; O 117: -2.78 0.00 2.79; In 0: 4.09 -1.31 -3.65; In 11: 4.74 0.93 2.49", "about_this_form": ["In r²SCAN this form's highest filled level lies over the conduction edge or within 0.6 eV of it, so in a larger cell the band may take its electrons.", "The perfect film here is a lower form of the cell, to which the search for this defect led."], "electrons": "one more than O²⁻, OH⁻, H⁻ and H₂ need", "spin's_spread": {"r²SCAN": 0.055, "LAK": 0.053, "HSE06": 0.044}, "atom_with_the_most_spin_in_its_sphere": {"r²SCAN": "In 4", "LAK": "In 4", "HSE06": "In 4"}, "nuclei,_which_are_any_H_and_the_atoms_with_the_most_spin_or_contact_density": [{"nucleus": "¹¹⁵In of atom 4", "neighbours": "O at 2.09, 2.10, 2.22, 2.42 and 2.47 Å; nearest metal Zn at 3.14 Å", "from_the_defect_Å": 2.26, "in_the_perfect_film": "O at 2.07, 2.10, 2.16, 2.25, 2.42 and 2.44 Å; nearest metal Zn at 3.14 Å", "moved_from_there_Å": 0.16, "spin_in_s,_p_and_d": {"r²SCAN": "0.073 0.048 0.013", "LAK": "0.076 0.052 0.012", "HSE06": "0.091 0.051 0.015"}, "isotropic_coupling_MHz": {"r²SCAN": 2252, "LAK": 2190, "HSE06": 2573}, "principal_values_MHz": {"r²SCAN": [2195, 2202, 2359], "LAK": [2130, 2133, 2307], "HSE06": [2511, 2514, 2695]}}, {"nucleus": "⁶⁷Zn of atom 64", "neighbours": "O at 1.92, 1.94 and 2.05 Å; nearest metal Ga at 2.70 Å", "from_the_defect_Å": 2.34, "in_the_perfect_film": "O at 1.86, 1.93, 1.95 and 2.33 Å; nearest metal Zn at 2.87 Å", "moved_from_there_Å": 1.25, "spin_in_s,_p_and_d": {"r²SCAN": "0.041 0.030 0.003", "LAK": "0.042 0.032 0.004", "HSE06": "0.041 0.030 0.004"}, "isotropic_coupling_MHz": {"r²SCAN": 192, "LAK": 188, "HSE06": 184}, "principal_values_MHz": {"r²SCAN": [185, 186, 203], "LAK": [181, 182, 202], "HSE06": [177, 178, 195]}}, {"nucleus": "¹⁷O of atom 145", "neighbours_(and_how_many_O_each_metal_has)": "Ga at 1.93 Å (5 O), Ga at 1.93 Å (5 O), In at 2.09 Å (5 O)", "from_the_defect_Å": 3.69, "in_the_perfect_film": "Ga at 1.88 Å (5 O), Ga at 1.94 Å (5 O), In at 2.07 Å (6 O)", "moved_from_there_Å": 0.35, "spin_in_s,_p_and_d": {"r²SCAN": "0.006 0.061 0.000", "LAK": "0.006 0.064 0.000", "HSE06": "0.007 0.064 0.000"}, "isotropic_coupling_MHz": {"r²SCAN": -50.0, "LAK": -50.9, "HSE06": -54.8}, "principal_values_MHz": {"r²SCAN": [-37.9, -38.1, -74.0], "LAK": [-38.9, -39.5, -74.3], "HSE06": [-42.0, -42.1, -80.2]}}, {"nucleus": "¹⁷O of atom 132", "neighbours_(and_how_many_O_each_metal_has)": "Zn at 1.93 Å (4 O), In at 2.10 Å (5 O), In at 2.20 Å (6 O)", "from_the_defect_Å": 2.71, "in_the_perfect_film": "Zn at 1.92 Å (4 O), In at 2.10 Å (6 O), In at 2.14 Å (6 O)", "moved_from_there_Å": 0.16, "spin_in_s,_p_and_d": {"r²SCAN": "0.007 0.054 0.000", "LAK": "0.007 0.060 0.000", "HSE06": "0.008 0.058 0.000"}, "isotropic_coupling_MHz": {"r²SCAN": -60.0, "LAK": -59.9, "HSE06": -64.5}, "principal_values_MHz": {"r²SCAN": [-49.4, -49.8, -80.8], "LAK": [-49.3, -49.7, -80.6], "HSE06": [-52.9, -53.2, -87.3]}}, {"nucleus": "¹¹⁵In of atom 0", "neighbours": "O at 2.08, 2.09, 2.16, 2.18 and 2.45 Å; nearest metal Ga at 3.08 Å", "from_the_defect_Å": 5.64, "in_the_perfect_film": "O at 2.11, 2.12, 2.16, 2.21 and 2.22 Å; nearest metal Ga at 3.01 Å", "moved_from_there_Å": 0.07, "spin_in_s,_p_and_d": {"r²SCAN": "0.005 0.000 0.000", "LAK": "0.004 0.000 0.000", "HSE06": "0.004 0.000 0.000"}, "isotropic_coupling_MHz": {"r²SCAN": 149, "LAK": 107, "HSE06": 101}, "principal_values_MHz": {"r²SCAN": [149, 149, 150], "LAK": [107, 107, 108], "HSE06": [101, 101, 102]}}, {"nucleus": "¹¹⁵In of atom 11", "neighbours": "O at 2.07, 2.15, 2.21, 2.23 and 2.24 Å; nearest metal Zn at 3.16 Å", "from_the_defect_Å": 5.44, "in_the_perfect_film": "O at 2.07, 2.18, 2.19, 2.21 and 2.25 Å; nearest metal Zn at 3.09 Å", "moved_from_there_Å": 0.08, "spin_in_s,_p_and_d": {"r²SCAN": "0.003 0.000 0.000", "LAK": "0.003 0.000 0.000", "HSE06": "0.003 0.000 0.000"}, "isotropic_coupling_MHz": {"r²SCAN": 106, "LAK": 75, "HSE06": 87}, "principal_values_MHz": {"r²SCAN": [105, 106, 107], "LAK": [74, 75, 75], "HSE06": [86, 86, 88]}}], "ESR_pattern's_standard_deviation_mT": {"whole": {"r²SCAN": 232.3, "LAK": 225.5, "HSE06": 264.7}, "without_the_nucleus_that_adds_most": {"r²SCAN": 22.2, "LAK": 16.0, "HSE06": 16.4}}, "run_times": ["r²SCAN single point with spin, and hyperfine couplings, in VASP (167 atoms): 2,744 s on 16 vCPUs (AMD EPYC).", "LAK single point with spin, and hyperfine couplings, in VASP (167 atoms): 1,885 s on 16 vCPUs (AMD EPYC).", "HSE06 single point with spin, and hyperfine couplings, in VASP (167 atoms): 3,554 s on 32 vCPUs (AMD EPYC)."]}